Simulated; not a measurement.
{"material": "amorphous Si₆₁Sr₃₉ oxide", "nominal_atomic_percent": {"O": 61.69, "Si": 23.37, "Sr": 14.94}, "how_its_cells_were_made": "The learned potential PET-MAD-S 1.6 cooled 6 melts of about 100 atoms (starting temperature 3600 to 4100 K) at 79 to 91 K/ps, with its pressure corrected to DFT's, to 45% of their starting temperature, and then to 300 K in a few ps. VASP, in r²SCAN+rVV10 without spin, then relaxed each glass's atoms and volume at 0 K. Springs kept the hot anions from pairing. So fast a quench leaves more disorder than a real glass has, and the composition may really crystallise or unmix.", "cell": "Number 4 of 6. One cell's values scatter about the glass's.", "atoms_in_the_cell": {"O": 63, "Si": 24, "Sr": 15}, "structure": {"method": "A learned potential's quench, last relaxed in r²SCAN+rVV10 by our DFT code.", "cubic_cell_side_angstrom": 11.395, "positions_angstrom": {"O": [[5.81, 4.87, 1.27], [7.54, 10.85, 10.11], [3.26, 3.03, 5.9], [0.11, 7.26, 7.19], [5.08, 7.01, 11.34], [7.15, 11.04, 5.76], [10.59, 5.76, 2.22], [8.01, 6.6, 0.78], [8.25, 3.62, 11.39], [8.77, 10.12, 4.02], [5.45, 2.32, 0.92], [5.6, 3.6, 8.91], [3.5, 5.88, 1.63], [2.93, 4.2, 8.29], [6.77, 3.46, 3.17], [7.01, 8.55, 5.37], [10.97, 0.13, 11.29], [7.43, 2.3, 5.62], [8.74, 5.08, 7.98], [6.97, 0.27, 1.5], [1.12, 6.62, 0.59], [4.55, 7.54, 5.57], [8.8, 1.8, 3.56], [6.79, 6.14, 6.34], [9.98, 9.65, 7.34], [9.45, 0.72, 6.49], [4.78, 6.08, 8.68], [0.5, 11.08, 6.36], [2.45, 0.79, 7.65], [6.12, 6.49, 3.81], [9.09, 7.92, 2.78], [0.22, 3.57, 3.83], [10.3, 7.73, 0.37], [10.83, 0.43, 8.67], [8.89, 7.44, 6.9], [0.68, 3.58, 6.94], [1.34, 1.78, 2.19], [1.29, 1.73, 9.97], [10.52, 5.07, 11.02], [10.54, 3.01, 1.35], [10.52, 8.38, 5.0], [8.22, 9.34, 0.77], [3.94, 4.64, 10.73], [5.6, 9.53, 0.05], [4.13, 3.4, 2.83], [7.17, 1.03, 7.93], [4.19, 11.36, 2.35], [6.11, 10.03, 3.43], [7.31, 8.26, 9.88], [2.91, 10.83, 5.3], [4.78, 10.53, 8.31], [2.41, 9.58, 7.65], [11.0, 9.76, 2.65], [9.17, 5.24, 5.34], [1.5, 4.31, 1.64], [3.66, 8.55, 9.79], [3.89, 1.68, 9.71], [6.01, 1.15, 3.79], [10.31, 2.58, 10.15], [3.24, 8.74, 1.03], [2.25, 5.44, 6.03], [2.51, 10.83, 9.9], [1.87, 6.63, 3.25]], "Si": [[7.16, 9.52, 10.89], [9.82, 3.56, 11.39], [7.8, 0.95, 6.51], [6.1, 7.17, 5.25], [3.48, 9.91, 8.92], [4.37, 4.6, 9.07], [2.25, 3.97, 6.74], [7.25, 9.93, 4.57], [9.95, 9.04, 3.6], [11.14, 1.16, 10.1], [7.31, 2.12, 3.95], [5.54, 3.42, 2.04], [8.82, 7.89, 1.13], [5.78, 0.06, 2.51], [8.4, 5.87, 6.63], [2.11, 10.89, 6.66], [4.59, 5.59, 0.5], [10.9, 6.24, 0.75], [0.5, 3.15, 2.32], [10.31, 8.17, 6.65], [1.91, 5.9, 1.84], [10.55, 11.16, 7.25], [4.37, 8.49, 11.32], [2.55, 0.97, 9.29]], "Sr": [[3.72, 9.12, 3.47], [3.09, 2.38, 0.57], [3.02, 1.51, 3.95], [6.73, 1.7, 10.43], [8.13, 5.45, 2.87], [4.88, 1.81, 7.43], [3.09, 7.15, 7.45], [9.35, 0.26, 1.75], [0.9, 9.51, 0.57], [0.16, 5.92, 4.7], [7.2, 5.82, 9.93], [3.91, 5.31, 4.26], [7.07, 9.66, 7.98], [11.08, 5.08, 8.54], [10.14, 2.91, 5.47]]}}, "density": {"method": "The volume that VASP's r²SCAN+rVV10 gave after the learned potential's quench.", "known_error": "It was 4% from the measured density (root mean square) in 45 oxide glasses and dense films.", "g_per_cm3": 3.36}, "thermal_conductivity": {"method": "Calculated by the harmonic theory of Allen and Feldman, in r²SCAN+rVV10 without spin, by our plane-wave PAW DFT code. That relaxed the cell's atoms again at its volume, to 0.003 eV/Å, and found its force constants by perturbation theory, at 500 eV and Γ. They were interpolated to 4×4×4 wavevectors, with the long-ranged forces of the Born charges. A mode's diffusivity sums its couplings to the others by the heat flux, and we gave that sum's delta function a Gaussian's standard deviation of 1.2 meV, which is four spacings of the lower half of the modes. The modes have Bose–Einstein statistics, and the structure is frozen at every temperature. Anharmonicity, the long free paths of sound waves, any electrons' heat and a film's interfaces are left out.", "known_error": "It usually reads low, and it failed its check on films. For about 55 bulk oxide glasses at room temperature, it gave a median 0.8 of the measured value, and 0.65 to 1.1 for eight in ten. About a quarter of those were measured as diffusivities, which we multiplied by our own heat capacities. For 19 oxide and nitride films the median was 0.8 too, but that range was 0.5 to 1.6, and it predicted the changes between one laboratory's films no better than assuming none. In–Zn and In–Ga–Zn oxides read 0.45 to 0.75, and no oxide of Hf or Zr could be checked. Other temperatures are nearly unchecked, and the cold values can be much lower still, as Si₃N₄'s was at 100 K.", "at_300_k_w_per_m_k": 0.58, "along_x_y_and_z_at_300_k_w_per_m_k": [0.569, 0.594, 0.579], "by_temperature_w_per_m_k": {"100 K": 0.339, "150 K": 0.435, "200 K": 0.5, "250 K": 0.546, "300 K": 0.58, "400 K": 0.629, "500 K": 0.659, "600 K": 0.679}}, "dielectric_response": {"method": "Perturbation theory in r²SCAN+rVV10 by our DFT code, on a shifted 2×2×2 mesh, with the ions' part from the harmonic modes at Γ. One soft mode can dominate that part in a cell.", "known_error": "These weren't themselves checked against measurements. In 356 oxide cells both constants were a median 2% above those of a method in VASP, whose static constant erred by about 25% against measured oxides. That one was 1.6 to 1.8 times too high for five of nine films with much La or Zr, and only 0.4 to 0.6 of the four highest measured constants, those of Nb₂O₅, SrTa₂O₆, LaLuO₃ and a bismuth borate.", "electronic_dielectric_constant": 2.6, "static_dielectric_constant": 7.58, "mean_born_charges_e": {"O": -1.74, "Si": 3.06, "Sr": 2.43}}, "run_times": ["r²SCAN+rVV10 relaxation, perturbation theory with a field and Allen–Feldman sums in our DFT code (102 atoms): 571 s on 16 vCPUs (AMD EPYC)."]}